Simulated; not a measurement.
{"formula": "Sr2NBr", "space_group": "R-3m", "property": "dielectric response", "method": {"name": "r²SCAN perturbation theory, at 0 K", "program": "dft", "known_error": "In our tests against measurements, in r²SCAN, electronic permittivities of main-group and closed-shell compounds were typically 4% too high (65 crystals), and static ones under 20 were 4% off (85, mostly measured at room temperature)."}, "notes": ["The indices and the reflectance, at normal incidence, hold well below the gap and above the vibrations, and the polarisability is by Clausius and Mossotti's relation. A single permittivity is a mean over directions, and the single index and the reflectance follow from the mean electronic permittivity. The principal indices are listed lowest first, and the birefringence is their spread.", "Tensors have x along a and y in the plane of a and b, and a Born tensor is that of the atom at its site's listed position, with a row for each direction of the field.", "The listed frequencies are harmonic, at Γ and transverse, with each degenerate set given once. Stability away from Γ wasn't calculated.", "The remaining notes are on the crystal's structure and ground state.", "The gap in r²SCAN is typically 20 to 30% too narrow, by our tests."], "structure": {"cell": {"a": 3.932, "c": 21.985}, "sites": [["Sr", "6c", 0, 0, 0.2728], ["N", "3a", 0, 0, 0], ["Br", "3b", 0, 0, 0.5]], "relaxed_in": "r²SCAN", "starting_structure": "a measured one from the Crystallography Open Database"}, "values": {"static_permittivity": 13.6, "electronic_permittivity": 4.54, "ionic_permittivity": 9.03, "refractive_index": 2.13, "principal_refractive_indices": [2.096, 2.147, 2.147], "birefringence": 0.051, "reflectance_below_the_gap": 0.13, "electronic_polarisability_Å3_per_formula_unit": 12.7, "static_permittivity_tensor": [[15.8, 0, 0], [0, 15.8, 0], [0, 0, 9.02]], "electronic_permittivity_tensor": [[4.61, 0, 0], [0, 4.61, 0], [0, 0, 4.39]], "born_charges_e": [{"site": "Sr", "mean": 2.23, "tensor": [[2.32, 0, 0], [0, 2.32, 0], [0, 0, 2.04]]}, {"site": "N", "mean": -3.05, "tensor": [[-3.43, 0, 0], [0, -3.43, 0], [0, 0, -2.28]]}, {"site": "Br", "mean": -1.41, "tensor": [[-1.21, 0, 0], [0, -1.21, 0], [0, 0, -1.81]]}], "infrared_active_frequencies_cm-1": [81, 124, 245, 378], "permittivity_that_each_adds": [2.29, 1.06, 5.2, 0.48], "other_optical_frequencies_cm-1": [107, 200], "highest_polar_longitudinal_frequency_cm-1": 439}, "ground_state": {"method": "r²SCAN", "program": "dft", "energy_above_hull_meV_per_atom": 0, "magnetic_order": "none"}, "notes_on_the_results": {"notes": ["Of the 9.03 that the ions add to the mean permittivity, 5.20 comes from the vibration at 245 cm⁻¹ (kinetic energy 94% N), 2.29 from that at 81 cm⁻¹ (70% Br and 29% Sr) and 1.06 from that at 124 cm⁻¹ (70% Br and 30% Sr). The polar vibrations' mean frequency, weighted by what each adds and taken over inverse squares, is 134 cm⁻¹.", "The lowest optical vibration's kinetic energy is 70% Br and 29% Sr, and the highest one's 95% N.", "The structure's symmetry forbids piezoelectricity."]}, "run_times": {"this_property": ["r²SCAN DFPT Γ-point phonons, permittivity and Born charges with their ground state (4 atoms, 196 k-points, further k-points of its own for the field's response): 25 s on 4 vCPUs (AMD EPYC)."]}}